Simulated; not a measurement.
{"formula": "Cu8ZnIn3", "space_group": "R3m", "property": "electric field gradients and quadrupole couplings", "method": {"name": "r²SCAN", "program": "dft", "known_error": "In our tests on 74 crystals, 83 quadrupole couplings of various elements lay typically 10% from the measured ones, and within 25% four times in five, though small ones can be far off."}, "notes": ["The gradients are for atoms at rest. Vzz is the tensor's principal value of largest size. A coupling is the size of eQVzz/h, for the isotope's tabulated quadrupole moment Q (Stone, IAEA, INDC(NDS)-0833, 2021). A site's number counts its element's sites in the structure's order.", "Spin–orbit coupling is left out, which can move the gradients at and beside In. In our tests it moved some heavy elements' by next to nothing, and Bi's in Bi₂Se₃ by over half.", "At Zn, In1 and In2, a coarser mesh of k-points may change the gradient by up to a quarter, or by 0.04 × 10²¹ V/m² where it is small."], "caution": "Some of these results are doubtful; see the notes after them.", "values": {"sites": {"Cu1": {"Vzz_1e21_V_per_m2": -6.72, "asymmetry": 0.0, "Vzz_axis": "along c", "isotope": "63Cu", "quadrupole_coupling_size_MHz": 35.7, "highest_NQR_line_MHz": 17.9}, "Cu2": {"Vzz_1e21_V_per_m2": -7.0, "asymmetry": 0.0, "Vzz_axis": "along c", "isotope": "63Cu", "quadrupole_coupling_size_MHz": 37.3, "highest_NQR_line_MHz": 18.6}, "Cu3": {"Vzz_1e21_V_per_m2": -7.05, "asymmetry": 0.03, "Vzz_axis": "at 35° to its shortest bond (to Cu)", "isotope": "63Cu", "quadrupole_coupling_size_MHz": 37.5, "highest_NQR_line_MHz": 18.7}, "Cu4": {"Vzz_1e21_V_per_m2": -6.8, "asymmetry": 0.03, "Vzz_axis": "at 35° to its shortest bond (to Cu)", "isotope": "63Cu", "quadrupole_coupling_size_MHz": 36.2, "highest_NQR_line_MHz": 18.1}, "Zn": {"Vzz_1e21_V_per_m2": -0.53, "asymmetry": 0.0, "isotope": "67Zn", "quadrupole_coupling_size_MHz": 1.56, "highest_NQR_line_MHz": 0.468}, "In1": {"Vzz_1e21_V_per_m2": 2.45, "asymmetry": 0.0, "isotope": "115In", "quadrupole_coupling_size_MHz": 45.7, "highest_NQR_line_MHz": 7.62}, "In2": {"Vzz_1e21_V_per_m2": 1.2, "asymmetry": 0.0, "isotope": "115In", "quadrupole_coupling_size_MHz": 22.4, "highest_NQR_line_MHz": 3.74}, "In3": {"Vzz_1e21_V_per_m2": null}}}, "structure": {"cell": {"a": 4.927, "c": 24.283}, "sites": [["Cu", "3a", 0, 0, 0], ["Cu", "3a", 0, 0, 0.5001], ["Cu", "9b", 0.166, 0.834, 0.0845], ["Cu", "9b", 0.1667, 0.8333, 0.5821], ["Zn", "3a", 0, 0, 0.185], ["In", "3a", 0, 0, 0.3072], ["In", "3a", 0, 0, 0.6887], ["In", "3a", 0, 0, 0.8157]], "relaxed_in": "r²SCAN", "starting_structure": "a calculated one from the Alexandria database"}, "ground_state": {"method": "r²SCAN", "program": "dft", "energy_above_hull_meV_per_atom": 42, "magnetic_order": "none"}, "notes_on_the_results": {"notes": ["In 10²¹ V/m², Vzz comes out as −1.07 (asymmetry 0.00) at In3. That isn't given as a value, since it changes much with the k-points.", "By Löwdin's projections, Cu2's d orbitals hold 9.78 electrons, and dxy + dx²−y² − (dxz + dyz)/2 − dz² is +0.01, with z along the axis of Vzz; Cu3's d orbitals hold 9.77 electrons, and dxy + dx²−y² − (dxz + dyz)/2 − dz² is 0.00, with z along the axis of Vzz; Cu4's d orbitals hold 9.78 electrons, and dxy + dx²−y² − (dxz + dyz)/2 − dz² is +0.01, with z along the axis of Vzz. These counts move charge from anions to cations, so they compare only between sites with like neighbours, and to about 0.03 electron. A positive imbalance makes Vzz more positive, but uneven p orbitals, which aren't counted, often outweigh it."]}, "run_times": {"this_property": ["r²SCAN single point with electric field gradients (12 atoms, 1,323 k-points): 29 s on 16 vCPUs (AMD EPYC).", "r²SCAN single point with electric field gradients (12 atoms, 500 k-points): 46 s on 4 vCPUs (AMD EPYC).", "r²SCAN single point (12 atoms, 500 k-points): 74 s on 4 vCPUs (AMD EPYC).", "Together these used 16 vCPU-minutes."]}}